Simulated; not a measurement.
{"material": "amorphous SiO₂/largely crystalline HfO₂ with an oxide layer of Pb", "family": "dipole layers between amorphous silica and largely crystalline hafnia", "design": {"dopant": "Pb", "codopant": null, "share": 50}, "added_cations_1e14_per_cm2": {"Pb": 7.26}, "method": "Learned potentials made this structure. NEP89 quenched the two films, and PET-MAD relaxed them, and then, with every mass set to 25 u, melted the middle of the stack at 5000 K, held it at 3200 K for 4.5 ps, cooled it to 1400 K in 9 ps and then to 100 K, and relaxed it. r²SCAN at 500 eV (PAW, Γ point, dipole correction) then relaxed it for up to 12 steps, towards 0.12 eV/Å. Atoms tagged 0 stayed where the potentials put them, and those tagged 2 moved as one body. The undoped stacks' and crystalline oxides' values were calculated beforehand in the DFT code, with the same PAW files. A threshold shift is the vacuum step of a blank, which is the same stack with a layer of HfO₂, less this stack's.", "check_against_measurements": "This method missed its check: for six elements, differences between mean shifts were 0.32 V off, where 0.25 was allowed and predicting no change gives 0.44. That supports a large change's direction, and not its size. The other quantities are unchecked. No measured shift was compared for Pb.", "limits": "There is no silicon channel, gate metal or fixed charge, and the layer was put at the interface by hand. The potentials have no explicit long-range electrostatics. PET-MAD's energies favour large dipoles more than r²SCAN's do, so it probably exaggerates differences between layers. The slab's free faces can set its gap. The melt's height is fixed by an assumed volume for each oxide, which the added thickness mostly repeats.", "note": "This is one small glass. Its step scatters from glass to glass by 0.6 to 1.2 V, depending on the layer, so only the mean of many is a prediction. A state's shares are as the DFT code divides it among the atoms, and another division would give other shares.", "zero_of_the_shifts": "The blank only adds HfO₂ to HfO₂, which should shift nothing, yet its vacuum step lies 0.26 ± 0.05 V from that of the stack with no layer, for an unknown cause. So the zero of these shifts is unsure by about that much, and those from the blank were mostly more negative than the measured ones.", "threshold_shift_of_all_cells_V": {"mean": -0.876, "standard_error": 0.071, "cells": 128, "mean_from_the_stack_with_no_layer": -0.611}, "r2SCAN": {"vacuum_step_hafnia_less_silica_eV": 0.054, "slab_gap_eV": 2.807, "highest_filled_state_shares": {"Si": 0.0, "O": 0.76, "Hf": 0.04, "Pb": 0.19}, "lowest_empty_state_shares": {"Si": 0.02, "O": 0.35, "Hf": 0.0, "Pb": 0.64}, "threshold_shift_V": -1.887, "largest_force_left_eV_per_angstrom": 0.119, "dopants": {"Pb": {"effective_coordination_number": 3.27, "oxygen_bond_angstrom": 2.308, "share_of_its_oxygens_on_Si": 0.43, "share_of_its_oxygens_on_Hf": 0.65}}, "Si_O_Si_bridges": 43, "oxygens_on_one_Si": 10, "O_O_bonds": 0}, "structure_from_the_learned_potentials": {"cell_angstrom": [10.5, 10.5, 30.0], "elements": "Si O O O O Si O Si O O O O O O O O Si O O O O Si Si O Si Si Si Si O O O O O O O O O Si O O O Si Si O O O Si O Si Si Si Si O O Si O O O O O O O Si Si O O Si Si O Si O O Hf O O O Hf O O Hf O Hf Hf Hf O O O Hf Hf Hf O O O O O O O O O O O Hf O Hf Hf O O O Hf Hf O Hf O Hf O O O O O Hf Hf O O O O O Hf O O O O Hf Hf O Hf O O O O O O O Hf Hf O O Pb Pb O O Pb Pb Pb O O Pb O Pb Pb O", "tags": "1111100110011010000000000111011101111111110010011001101101101011000000012121111111212112121212121221222211211111112122222122211122122111222212221111111111111111", "positions_angstrom": [[2.65, 9.823, 11.108], [5.768, 3.135, 10.794], [6.562, 1.54, 15.584], [2.642, 8.2, 11.121], [3.971, 10.489, 10.465], [8.188, 0.898, 6.971], [1.486, 5.811, 5.322], [4.068, 0.425, 13.514], [0.172, 7.466, 11.119], [5.612, 6.841, 7.319], [10.018, 4.666, 8.582], [8.246, 3.582, 10.146], [8.892, 4.825, 13.3], [2.063, 1.444, 7.942], [8.826, 9.172, 10.522], [3.98, 1.221, 5.994], [5.26, 0.381, 6.564], [0.76, 6.857, 7.638], [5.217, 0.581, 8.165], [10.128, 4.132, 6.075], [8.543, 2.496, 7.298], [6.962, 6.324, 8.118], [1.515, 7.2, 6.232], [6.756, 0.891, 6.159], [4.861, 9.972, 9.273], [1.653, 6.861, 11.148], [8.995, 2.162, 10.587], [7.728, 2.601, 15.86], [9.312, 0.175, 5.997], [5.206, 1.175, 12.558], [6.833, 5.318, 11.788], [2.069, 5.977, 12.426], [3.102, 7.544, 6.445], [10.04, 9.337, 12.974], [2.527, 2.669, 16.855], [2.731, 10.469, 12.602], [6.258, 9.412, 9.896], [8.732, 3.189, 13.266], [1.462, 10.424, 10.209], [10.166, 1.583, 9.569], [6.405, 5.38, 9.319], [6.386, 1.994, 11.813], [1.259, 4.335, 6.036], [4.125, 8.691, 8.58], [1.689, 5.822, 9.86], [7.865, 5.227, 7.252], [2.407, 1.551, 6.312], [8.43, 7.318, 12.313], [7.772, 5.998, 12.915], [0.943, 5.465, 8.459], [9.067, 4.085, 7.331], [7.758, 9.172, 9.317], [0.589, 9.505, 16.9], [0.387, 9.993, 7.862], [9.523, 8.402, 11.789], [8.973, 2.558, 14.726], [1.448, 0.438, 5.616], [7.644, 1.256, 10.995], [7.185, 2.83, 12.946], [7.754, 7.709, 8.55], [9.686, 2.576, 12.059], [8.077, 10.421, 8.316], [6.827, 4.358, 10.483], [2.128, 2.236, 15.349], [0.643, 8.482, 5.679], [5.111, 9.277, 6.24], [0.287, 9.986, 6.238], [4.492, 8.036, 7.123], [2.027, 2.975, 5.578], [0.948, 0.635, 8.863], [1.867, 4.512, 7.539], [3.4, 1.417, 14.609], [8.551, 9.664, 23.139], [6.029, 5.967, 20.562], [4.67, 9.657, 24.625], [8.822, 2.608, 20.913], [10.259, 0.843, 20.549], [7.093, 4.08, 15.808], [0.702, 4.086, 18.688], [5.26, 7.611, 17.356], [8.535, 10.068, 16.782], [4.697, 7.68, 20.579], [0.716, 0.903, 24.236], [10.126, 0.742, 17.121], [7.436, 0.915, 22.856], [6.084, 2.686, 20.855], [8.862, 7.941, 18.942], [5.968, 0.91, 24.25], [7.59, 6.331, 19.412], [3.308, 6.148, 23.145], [3.611, 1.184, 18.966], [1.861, 9.65, 24.664], [8.815, 6.25, 21.061], [4.67, 6.152, 24.627], [3.56, 6.086, 21.076], [1.863, 6.148, 24.664], [8.969, 0.723, 19.006], [7.116, 6.164, 24.678], [1.866, 2.649, 24.663], [6.441, 0.674, 19.304], [4.72, 4.408, 22.662], [0.719, 7.901, 24.24], [4.717, 0.905, 22.664], [0.718, 4.4, 24.239], [2.204, 2.711, 19.117], [0.844, 1.198, 15.422], [4.674, 2.66, 24.619], [0.665, 6.309, 20.114], [7.514, 2.554, 19.312], [10.097, 8.006, 20.585], [0.904, 1.13, 18.655], [4.824, 1.03, 20.516], [8.506, 4.512, 19.17], [10.165, 4.402, 20.407], [9.963, 0.915, 22.652], [3.502, 2.702, 20.965], [9.968, 7.909, 22.657], [4.721, 7.9, 22.667], [9.921, 9.664, 24.61], [5.967, 4.41, 24.252], [8.554, 6.164, 23.145], [3.84, 7.485, 18.747], [7.439, 7.912, 22.859], [7.116, 2.661, 24.672], [7.113, 9.661, 24.669], [8.833, 9.667, 21.057], [4.803, 4.315, 20.45], [3.999, 9.617, 20.918], [2.19, 0.9, 22.848], [9.922, 6.158, 24.618], [5.95, 3.73, 18.66], [8.552, 2.664, 23.141], [3.306, 9.651, 23.146], [0.861, 9.568, 20.343], [7.604, 9.661, 18.547], [6.141, 9.312, 17.005], [9.965, 4.412, 22.656], [2.194, 7.899, 22.855], [7.438, 4.417, 22.861], [2.19, 4.4, 22.85], [0.847, 2.634, 20.723], [9.924, 2.66, 24.612], [5.969, 7.908, 24.254], [3.306, 2.652, 23.141], [3.431, 4.405, 18.874], [6.958, 6.446, 14.236], [2.36, 9.733, 18.513], [1.826, 5.98, 18.183], [4.687, 9.591, 14.147], [1.837, 3.52, 14.4], [7.065, 9.986, 14.991], [1.118, 9.398, 14.661], [1.966, 3.765, 12.289], [4.261, 6.963, 15.819], [6.779, 6.331, 17.484], [4.643, 7.237, 13.732], [8.521, 2.369, 17.255], [8.373, 5.8, 15.998], [4.782, 3.897, 16.779], [6.323, 8.199, 19.395]]}, "structure_after_r2SCAN": {"cell_angstrom": [10.5, 10.5, 30.0], "elements": "Si O O O O Si O Si O O O O O O O O Si O O O O Si Si O Si Si Si Si O O O O O O O O O Si O O O Si Si O O O Si O Si Si Si Si O O Si O O O O O O O Si Si O O Si Si O Si O O Hf O O O Hf O O Hf O Hf Hf Hf O O O Hf Hf Hf O O O O O O O O O O O Hf O Hf Hf O O O Hf Hf O Hf O Hf O O O O O Hf Hf O O O O O Hf O O O O Hf Hf O Hf O O O O O O O Hf Hf O O Pb Pb O O Pb Pb Pb O O Pb O Pb Pb O", "tags": "1111100110011010000000000111011101111111110010011001101101101011000000012121111111212112121212121221222211211111112122222122211122122111222212221111111111111111", "positions_angstrom": [[2.656, 9.823, 11.078], [5.817, 3.046, 10.751], [6.968, 1.511, 15.786], [2.708, 8.201, 11.059], [3.92, 10.542, 10.387], [8.188, 0.898, 6.971], [1.486, 5.811, 5.322], [4.238, 0.311, 13.411], [0.265, 7.535, 11.121], [5.612, 6.841, 7.319], [10.018, 4.666, 8.582], [8.259, 3.573, 10.06], [9.015, 4.693, 13.173], [2.063, 1.444, 7.942], [8.839, 9.16, 10.516], [3.98, 1.221, 5.994], [5.26, 0.381, 6.564], [0.76, 6.857, 7.638], [5.217, 0.581, 8.165], [10.128, 4.132, 6.075], [8.543, 2.496, 7.298], [6.962, 6.324, 8.118], [1.515, 7.2, 6.232], [6.756, 0.891, 6.159], [4.861, 9.972, 9.273], [1.714, 6.866, 11.138], [9.04, 2.163, 10.47], [8.288, 2.457, 15.835], [9.312, 0.175, 5.997], [5.379, 0.974, 12.41], [6.822, 5.16, 11.826], [2.135, 5.997, 12.424], [3.102, 7.544, 6.445], [9.882, 9.161, 13.072], [2.99, 2.357, 16.81], [2.826, 10.426, 12.577], [6.253, 9.414, 9.903], [8.857, 3.055, 13.156], [1.424, 10.435, 10.235], [10.192, 1.614, 9.437], [6.417, 5.382, 9.332], [6.494, 1.896, 11.724], [1.259, 4.335, 6.036], [4.125, 8.691, 8.58], [1.694, 5.822, 9.852], [7.865, 5.227, 7.252], [2.407, 1.551, 6.312], [8.46, 7.112, 12.037], [7.876, 5.863, 12.834], [0.943, 5.465, 8.459], [9.067, 4.085, 7.331], [7.76, 9.172, 9.325], [1.058, 9.19, 16.683], [0.387, 9.993, 7.862], [9.504, 8.328, 11.766], [9.287, 2.304, 14.502], [1.448, 0.438, 5.616], [7.732, 1.217, 10.85], [7.299, 2.68, 12.896], [7.754, 7.709, 8.55], [9.782, 2.523, 11.899], [8.077, 10.421, 8.316], [6.833, 4.304, 10.453], [2.455, 2.094, 15.318], [0.643, 8.482, 5.679], [5.111, 9.277, 6.24], [0.287, 9.986, 6.238], [4.492, 8.036, 7.123], [2.027, 2.975, 5.578], [0.948, 0.635, 8.863], [1.867, 4.512, 7.539], [3.727, 1.435, 14.445], [9.177, 9.215, 23.031], [6.604, 5.54, 20.432], [5.296, 9.208, 24.518], [9.412, 2.173, 20.822], [10.833, 0.41, 20.44], [7.74, 3.961, 15.749], [1.242, 3.644, 18.615], [5.739, 7.282, 17.274], [8.985, 9.747, 16.663], [5.265, 7.252, 20.487], [1.342, 0.454, 24.128], [10.603, 0.436, 17.042], [8.062, 0.466, 22.748], [6.663, 2.261, 20.754], [9.423, 7.513, 18.813], [6.594, 0.461, 24.142], [8.153, 5.894, 19.288], [3.934, 5.699, 23.037], [4.151, 0.727, 18.841], [2.487, 9.201, 24.556], [9.39, 5.832, 20.936], [5.296, 5.703, 24.519], [4.162, 5.638, 20.97], [2.489, 5.699, 24.556], [9.49, 0.353, 18.904], [7.742, 5.715, 24.57], [2.491, 2.2, 24.555], [6.993, 0.252, 19.228], [5.346, 3.959, 22.554], [1.344, 7.452, 24.133], [5.342, 0.456, 22.556], [1.343, 3.952, 24.132], [2.764, 2.283, 19.029], [1.214, 1.014, 15.342], [5.299, 2.211, 24.511], [1.255, 5.879, 20.005], [8.059, 2.137, 19.272], [10.678, 7.558, 20.466], [1.438, 0.704, 18.54], [5.368, 0.584, 20.405], [9.056, 4.082, 19.095], [10.73, 3.972, 20.315], [10.589, 0.466, 22.544], [4.095, 2.253, 20.852], [10.594, 7.46, 22.549], [5.346, 7.451, 22.559], [10.546, 9.215, 24.502], [6.593, 3.961, 24.144], [9.18, 5.715, 23.037], [4.362, 7.074, 18.672], [8.064, 7.463, 22.752], [7.742, 2.213, 24.564], [7.739, 9.213, 24.561], [9.417, 9.234, 20.922], [5.364, 3.897, 20.349], [4.564, 9.185, 20.82], [2.816, 0.452, 22.74], [10.548, 5.71, 24.51], [6.524, 3.321, 18.542], [9.178, 2.216, 23.033], [3.932, 9.202, 23.039], [1.43, 9.126, 20.18], [8.152, 9.254, 18.491], [6.59, 9.011, 16.996], [10.591, 3.963, 22.548], [2.82, 7.45, 22.747], [8.064, 3.968, 22.753], [2.816, 3.951, 22.742], [1.432, 2.183, 20.638], [10.55, 2.211, 24.504], [6.595, 7.459, 24.146], [3.932, 2.203, 23.034], [3.978, 3.973, 18.804], [7.227, 6.388, 14.21], [2.88, 9.319, 18.317], [2.401, 5.507, 18.059], [4.81, 9.477, 14.07], [2.064, 3.466, 14.519], [7.355, 9.907, 15.046], [1.274, 9.098, 14.497], [2.085, 3.765, 12.418], [4.628, 6.882, 15.743], [7.298, 6.046, 17.362], [4.88, 7.199, 13.673], [9.19, 2.09, 17.11], [8.853, 5.801, 15.81], [5.404, 3.365, 16.637], [6.88, 7.805, 19.329]]}, "run_times": ["melt and quench of 2 cells with the learned potential PET-MAD, 64 runs (160 atoms): 1,930 to 5,071 s each on 4 vCPUs (AMD EPYC, Intel Xeon).", "r²SCAN relaxation, 128 runs (160 atoms): 90 to 915 s each on 16 vCPUs (AMD EPYC, Intel Xeon).", "HSE06 single point, 4 runs (160 atoms): 415 to 471 s each on 16 vCPUs (AMD EPYC)."]}